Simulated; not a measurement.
{"formula": "Cs2TcOF5", "space_group": "I4mm", "property": "effective masses", "method": {"name": "r²SCAN without spin–orbit coupling or phonons, as the bare bands' conductivity masses, averaged over each edge's carriers at 300 K", "program": "The DFT code and BoltzTraP2 26.3.1"}, "notes": ["A carrier's mass is the harmonic mean over directions.", "The distance to the next band is the least at one k-point, among the states within 0.1 eV of the edge.", "The masses are averaged over magnetic domains.", "A density-of-states mass is that of one band with both spins which would hold as many carriers.", "The moments are held in their order, which a real crystal may have lost at 300 K. Another order, even of nearly the same energy, can halve or double a heavy mass.", "Values are capped at 50 mₑ. A heavier mass is only rough, and the interpolation's noise can make it far too light.", "Coordinates of k are in the reciprocal axes of the conventional cell.", "The remaining notes are on the crystal's structure and ground state.", "r²SCAN can choose the wrong magnetic order, or give one to a crystal that really has none."], "caution": "Some of these results are doubtful; see the notes after them.", "structure": {"cell": {"a": 6.387, "c": 9.234}, "sites": [["Cs", "4b", 0, 0.5, 0], ["Tc", "2a", 0, 0, 0.2418], ["O", "2a", 0, 0, 0.0542], ["F", "2a", 0, 0, 0.4598], ["F", "8c", 0.2139, 0.2139, 0.2574]], "relaxed_in": "r²SCAN", "starting_structure": "a calculated one from the Alexandria database"}, "values": {"electron_mass_mₑ": 8.4, "electron_masses_by_direction_mₑ": {"in the ab plane": 7.5, "along c": 11}, "electron_density_of_states_mass_mₑ": 4.0, "effective_density_of_conduction_states_at_300_K_per_cm3": 2e+20, "conduction_bottom_at": "zone-boundary point k = (0.5, 0.5, 0)", "distance_to_the_next_conduction_band_of_its_spin_eV": 2.59, "distance_to_the_conduction_bottom_of_the_other_spin_eV": 0.77, "hole_mass_mₑ": 16, "hole_masses_by_direction_mₑ": {"in the ab plane": 11, "along c": "over 50"}, "hole_density_of_states_mass_mₑ": 11, "effective_density_of_valence_states_at_300_K_per_cm3": 9.1e+20, "valence_top_at": "zone-boundary point k = (0, 0, 1)", "distance_to_the_next_valence_band_of_its_spin_eV": 1.03, "distance_to_the_valence_top_of_the_other_spin_eV": 2.77}, "ground_state": {"method": "r²SCAN", "program": "dft", "energy_above_hull_meV_per_atom": 45, "magnetic_order": "ferromagnetic", "kind_of_order_is_decided_in_this_method": false}, "notes_on_the_results": {"notes": ["Holes, whose edge lies at the zone-boundary point k = (0, 0, 1): 10.9 mₑ in the ab plane and 130 along c, with a harmonic mean of 15.8. Their density-of-states mass, that of one band with both spins which would hold as many carriers as all their valleys do, is 11.0 mₑ. At the edge's own wavevector, the next band of its spin lies 1.26 eV lower. Among the states within 0.1 eV of the edge, that vertical distance falls to about 1.03 eV. The other spin's edge lies about 2.77 eV lower.", "HSE06 puts the valence top at Γ, so the holes' masses may differ from these.", "The gap of these bands, 0.46 eV, is well under HSE06's, 2.04, so their edges may be other states than the real ones, or have other shapes.", "The remaining notes are on the crystal's structure and ground state.", "The magnetic order is undecided, since the lowest states are too close to rank with confidence.", "The gap depends on the order: in r²SCAN and on the same k-points, another state, with opposed spins and no net moment, has a gap that is 0.06 eV wider.", "A distortion to a lower symmetry strains the crystal by up to 2.9% and shifts atoms by up to 0.07 Å, which is averaged out in the structure that is given.", "Without a U, the gap in r²SCAN of a compound with moments on an open d shell can be several times too narrow."], "on_the_method": {"known_error": "We have no test on magnets or on bands as narrow as its electrons' and holes', whose masses depend strongly on the functional, and whose real carriers often hop as small polarons."}}, "run_times": {"this_property": ["r²SCAN single point with band energies, 4 runs (9 atoms, 6×6×6 k-mesh, spin-polarised): from 16 s (bands at 64 k-points) to 2.1 min (bands at 117 k-points) on 16 vCPUs (Intel Xeon), summing to 3.8 min.", "BoltzTraP2, band interpolation and Boltzmann transport (9 atoms, 2 bands, 141 irreducible k-points): 3 s on 4 vCPUs (AMD EPYC).", "Together these used 61 vCPU-minutes."]}}